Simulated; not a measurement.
{"material": "amorphous Ga₀.₆Ti₀.₄O₁.₀₃N₀.₄₄ on GaN", "family": "amorphous insulators on GaN and silicon carbide", "design": {"channel": "GaN", "host": "Ga", "guest": "Ti", "share": 0.4, "nitrogen": 0.3}, "what": "one cell of amorphous Ga₀.₆Ti₀.₄O₁.₀₃N₀.₄₄", "formula": "Ga29Ti19N21O50", "method": "Quenched from the melt with the learned potential PET-MAD, which also gave the vibrations, and relaxed with its cell in r²SCAN (our DFT code). The gap with vibrations is from one snapshot, so its difference from the gap at rest is noisy. A gap is at Γ. It passes over one filled level for every 20 anions, and up to as many empty ones that are spread over fewer than ten atoms. The optical permittivity is from r²SCAN in VASP.", "check_against_measurements": {"summary": "Barriers for holes were compared with 18 photoemission values from three groups, mostly of simple oxides on GaN. A change of insulator within one group's values was 0.63 eV off, against 1.03 eV for predicting no change, but among the metal oxides alone it was hardly better than predicting no change. Barriers for electrons failed the same check (1.6 eV off, no better than no change), and oxynitrides, the interface's own dipole and the other properties are unchecked.", "properties": {"barrier for holes": {"bar": "missed, with an error in a change of 0.63 eV, where 0.5 was allowed and predicting no change gives 1.03", "least_change_taken_as_resolved": "0.65 eV"}}, "failed": {"barrier for electrons": "an error in a change of 1.63 eV, against a bar of 0.50 and 1.60 for predicting no change"}}, "known_limit": "Against 12 measured cases on GaN and SiC, ten of this method's conduction edges were within about 0.8 eV, as often high as low. MgO's was about 3 eV too low, and that of an oxide of Al and Ti 1.5 eV too high. So a change in the barrier for electrons between insulators was no better than predicting none.", "caveats": ["By our own rule, a cell is partly crystallised if its cations' strongest Bragg peak is over half a perfect crystal's. Glassy ones have 0.15 to 0.4 of it, and some lie between.", "The hybrid's gaps of these glasses can miss those of real films by about 2 eV either way. Silica's is 9.9 eV against a measured 8.9 (Afanas'ev and Stesmans, 2000), and MgO's barriers on GaN are 2.3 eV for holes and 0.1 for electrons, against a measured 1.2 and 2.8 (Supardan and colleagues, 2019)."], "quench_ps": 15.0, "partly_crystallised": false, "density_g_cm3": 4.646, "optical_permittivity_zz": 4.827, "gap_ev": {"r2scan": 2.946, "hse06": 3.956, "dielectric_dependent_pbe0": 4.342, "dielectric_dependent_pbe0_with_vibrations": 3.976}, "cations": {"Ga": {"anions_around": 4.31, "median_bond_angstrom": 1.919}, "Ti": {"anions_around": 5.526, "median_bond_angstrom": 1.977}}, "largest_force_left_ev_angstrom": 0.053, "structure_from_learned_potential": {"lattice_angstrom": [[11.284, 0.0, 0.0], [0.0, 11.284, 0.0], [0.0, 0.0, 11.284]], "sites_fractional": [["O", 0.0695, 0.5122, 0.2596], ["Ga", 0.0625, 0.335, 0.897], ["Ti", 0.6624, 0.0084, 0.4058], ["Ga", 0.2994, 0.0952, 0.8382], ["Ti", 0.6029, 0.7351, 0.5484], ["O", 0.705, 0.7554, 0.2441], ["O", 0.9943, 0.9547, 0.9327], ["O", 0.3545, 0.4069, 0.7951], ["O", 0.9623, 0.4875, 0.4972], ["Ga", 0.7163, 0.9324, 0.9827], ["N", 0.202, 0.2461, 0.8488], ["Ga", 0.6022, 0.3693, 0.7203], ["O", 0.1397, 0.2175, 0.2934], ["N", 0.4006, 0.1239, 0.2244], ["Ti", 0.3329, 0.3093, 0.9435], ["Ga", 0.6774, 0.5987, 0.3276], ["O", 0.5123, 0.0472, 0.4969], ["Ga", 0.2055, 0.2765, 0.4322], ["N", 0.0004, 0.4505, 0.9973], ["Ti", 0.2747, 0.7407, 0.1525], ["N", 0.5064, 0.3728, 0.3551], ["N", 0.1338, 0.6382, 0.55], ["N", 0.7513, 0.6535, 0.4776], ["O", 0.541, 0.9432, 0.3165], ["O", 0.7567, 0.379, 0.0189], ["N", 0.6249, 0.7145, 0.9709], ["Ti", 0.8126, 0.5094, 0.5494], ["O", 0.7298, 0.4439, 0.3878], ["Ti", 0.7465, 0.6718, 0.0811], ["N", 0.0094, 0.9825, 0.2388], ["O", 0.365, 0.5319, 0.5487], ["O", 0.0719, 0.931, 0.4814], ["Ga", 0.0527, 0.7549, 0.6498], ["O", 0.7514, 0.0212, 0.2167], ["O", 0.6256, 0.2654, 0.8361], ["O", 0.9735, 0.2194, 0.8111], ["N", 0.1802, 0.3358, 0.5893], ["O", 0.4062, 0.6298, 0.971], ["Ga", 0.0689, 0.6299, 0.3827], ["Ti", 0.1394, 0.9449, 0.0288], ["O", 0.8656, 0.5654, 0.1587], ["O", 0.8359, 0.5563, 0.7065], ["Ti", 0.946, 0.0273, 0.5359], ["Ga", 0.2176, 0.9818, 0.5772], ["Ga", 0.2492, 0.1771, 0.1752], ["Ti", 0.6356, 0.3293, 0.457], ["Ga", 0.8523, 0.7867, 0.4658], ["Ga", 0.5699, 0.8411, 0.1982], ["Ti", 0.8754, 0.8921, 0.251], ["O", 0.1643, 0.0948, 0.0669], ["O", 0.2554, 0.3315, 0.1008], ["O", 0.6345, 0.5566, 0.1659], ["O", 0.0537, 0.4524, 0.7636], ["Ga", 0.4851, 0.5654, 0.1026], ["O", 0.275, 0.9339, 0.4222], ["N", 0.4926, 0.3107, 0.6006], ["Ga", 0.6077, 0.3204, 0.9826], ["Ga", 0.4903, 0.0874, 0.0734], ["O", 0.3183, 0.1647, 0.4618], ["O", 0.4729, 0.4199, 0.9984], ["N", 0.6058, 0.2119, 0.1148], ["N", 0.8346, 0.6433, 0.9278], ["Ga", 0.4639, 0.9187, 0.6878], ["Ga", 0.2614, 0.8047, 0.8295], ["O", 0.3066, 0.65, 0.7629], ["Ga", 0.2988, 0.682, 0.5996], ["Ga", 0.3949, 0.0304, 0.3703], ["N", 0.5764, 0.5286, 0.7741], ["N", 0.6606, 0.8825, 0.5305], ["O", 0.8201, 0.8354, 0.0762], ["O", 0.605, 0.9851, 0.7399], ["Ti", 0.4263, 0.5486, 0.8338], ["O", 0.2593, 0.4189, 0.363], ["Ti", 0.4178, 0.5036, 0.3848], ["O", 0.6537, 0.1842, 0.3796], ["Ga", 0.5255, 0.2395, 0.2592], ["Ga", 0.4343, 0.1575, 0.5869], ["N", 0.9704, 0.7646, 0.3391], ["Ti", 0.8774, 0.4022, 0.1105], ["Ti", 0.7684, 0.1519, 0.1246], ["O", 0.2481, 0.7981, 0.9955], ["O", 0.2019, 0.588, 0.0992], ["Ga", 0.9477, 0.5546, 0.8372], ["O", 0.4359, 0.7827, 0.5878], ["Ga", 0.9052, 0.0713, 0.8435], ["Ga", 0.09, 0.4808, 0.6036], ["O", 0.0285, 0.7506, 0.0577], ["Ga", 0.0307, 0.5908, 0.1049], ["N", 0.8298, 0.9525, 0.4153], ["Ga", 0.9859, 0.148, 0.2841], ["O", 0.5289, 0.6268, 0.4061], ["O", 0.0313, 0.7122, 0.8101], ["N", 0.439, 0.7502, 0.153], ["O", 0.2012, 0.8356, 0.6699], ["Ga", 0.6996, 0.6331, 0.8196], ["O", 0.8518, 0.0414, 0.6845], ["O", 0.6672, 0.7458, 0.7025], ["Ti", 0.9331, 0.7899, 0.9316], ["O", 0.7201, 0.373, 0.5987], ["O", 0.4246, 0.8468, 0.8337], ["O", 0.0934, 0.0782, 0.6372], ["N", 0.4025, 0.1647, 0.9529], ["Ti", 0.4829, 0.7921, 0.981], ["O", 0.7924, 0.0853, 0.9711], ["N", 0.5632, 0.9386, 0.0497], ["Ga", 0.1126, 0.2227, 0.7032], ["O", 0.7973, 0.8796, 0.8496], ["O", 0.3748, 0.5328, 0.2227], ["Ga", 0.3438, 0.3878, 0.6292], ["O", 0.2179, 0.8985, 0.1831], ["O", 0.1994, 0.7186, 0.3083], ["O", 0.9556, 0.1574, 0.4472], ["Ti", 0.1234, 0.8775, 0.3287], ["O", 0.2119, 0.9663, 0.8778], ["Ti", 0.2225, 0.4609, 0.2034], ["Ti", 0.7326, 0.9087, 0.6915], ["N", 0.8927, 0.2456, 0.1834], ["O", 0.9111, 0.8255, 0.6157], ["N", 0.3485, 0.0468, 0.6813]]}, "structure_after_r2scan": {"lattice_angstrom": [[11.449, 0.077, -0.086], [0.077, 11.253, -0.019], [-0.086, -0.019, 11.169]], "sites_fractional": [["O", 0.0736, 0.5153, 0.2584], ["Ga", 0.0633, 0.3372, 0.8954], ["Ti", 0.6586, 0.0056, 0.4145], ["Ga", 0.2966, 0.0961, 0.8385], ["Ti", 0.6036, 0.7308, 0.5495], ["O", 0.7051, 0.756, 0.2442], ["O", 0.9926, 0.9547, 0.9286], ["O", 0.355, 0.4053, 0.7959], ["O", 0.957, 0.468, 0.5086], ["Ga", 0.722, 0.9429, 0.9892], ["N", 0.2014, 0.2478, 0.8485], ["Ga", 0.6005, 0.3672, 0.7239], ["O", 0.142, 0.2147, 0.2956], ["N", 0.4001, 0.1215, 0.2221], ["Ti", 0.3309, 0.3088, 0.9441], ["Ga", 0.6787, 0.5954, 0.3299], ["O", 0.5068, 0.0363, 0.5077], ["Ga", 0.2109, 0.28, 0.4304], ["N", 0.9988, 0.4493, 0.9987], ["Ti", 0.2765, 0.7421, 0.1493], ["N", 0.5031, 0.3735, 0.3558], ["N", 0.1321, 0.635, 0.5477], ["N", 0.7562, 0.6503, 0.4772], ["O", 0.5452, 0.9491, 0.3147], ["O", 0.7574, 0.3621, 0.029], ["N", 0.6258, 0.7106, 0.9716], ["Ti", 0.8115, 0.4997, 0.5511], ["O", 0.7249, 0.4383, 0.3927], ["Ti", 0.7475, 0.6725, 0.084], ["N", 0.0099, 0.9856, 0.2407], ["O", 0.3662, 0.5326, 0.5491], ["O", 0.0717, 0.9276, 0.4827], ["Ga", 0.0534, 0.7543, 0.6474], ["O", 0.7637, 0.0297, 0.2004], ["O", 0.6231, 0.2641, 0.8419], ["O", 0.9759, 0.2216, 0.8082], ["N", 0.184, 0.3351, 0.5889], ["O", 0.4081, 0.636, 0.9702], ["Ga", 0.0787, 0.6369, 0.3776], ["Ti", 0.1377, 0.9454, 0.0234], ["O", 0.8662, 0.5665, 0.1595], ["O", 0.8289, 0.5492, 0.7103], ["Ti", 0.9446, 0.0226, 0.5368], ["Ga", 0.2144, 0.9811, 0.5789], ["Ga", 0.2484, 0.1745, 0.1748], ["Ti", 0.63, 0.3269, 0.4624], ["Ga", 0.8547, 0.7818, 0.4602], ["Ga", 0.5718, 0.8423, 0.1981], ["Ti", 0.8767, 0.8973, 0.2488], ["O", 0.1604, 0.0956, 0.0658], ["O", 0.2569, 0.331, 0.1028], ["O", 0.6363, 0.5561, 0.1665], ["O", 0.0558, 0.4555, 0.7646], ["Ga", 0.4863, 0.5726, 0.1055], ["O", 0.2705, 0.9425, 0.4204], ["N", 0.4922, 0.3103, 0.6024], ["Ga", 0.6019, 0.3217, 0.9883], ["Ga", 0.4924, 0.0869, 0.0737], ["O", 0.3298, 0.1737, 0.4549], ["O", 0.4693, 0.4237, 1.0], ["N", 0.6032, 0.2111, 0.1184], ["N", 0.8345, 0.644, 0.928], ["Ga", 0.4624, 0.9222, 0.6799], ["Ga", 0.2656, 0.805, 0.8281], ["O", 0.307, 0.6491, 0.7628], ["Ga", 0.2986, 0.6819, 0.5987], ["Ga", 0.3942, 0.0318, 0.3713], ["N", 0.5734, 0.5277, 0.7752], ["N", 0.659, 0.8762, 0.5314], ["O", 0.821, 0.8351, 0.0772], ["O", 0.6028, 0.9838, 0.7386], ["Ti", 0.4261, 0.5463, 0.8362], ["O", 0.2617, 0.4227, 0.362], ["Ti", 0.4184, 0.5063, 0.3848], ["O", 0.6453, 0.179, 0.3884], ["Ga", 0.5205, 0.2382, 0.261], ["Ga", 0.4326, 0.1581, 0.5889], ["N", 0.975, 0.7668, 0.3337], ["Ti", 0.8796, 0.4037, 0.1127], ["Ti", 0.7718, 0.1656, 0.1172], ["O", 0.2409, 0.7967, 0.9924], ["O", 0.2022, 0.5901, 0.0965], ["Ga", 0.9458, 0.5556, 0.8349], ["O", 0.4363, 0.7804, 0.5865], ["Ga", 0.9065, 0.076, 0.8399], ["Ga", 0.0904, 0.4785, 0.6031], ["O", 0.026, 0.7497, 0.0567], ["Ga", 0.0315, 0.5912, 0.1028], ["N", 0.8243, 0.9496, 0.4126], ["Ga", 0.9891, 0.1508, 0.2869], ["O", 0.5328, 0.6247, 0.4081], ["O", 0.0243, 0.7112, 0.806], ["N", 0.4415, 0.7551, 0.1509], ["O", 0.2013, 0.8329, 0.668], ["Ga", 0.6994, 0.6279, 0.8207], ["O", 0.8494, 0.0394, 0.6829], ["O", 0.6677, 0.7437, 0.7048], ["Ti", 0.9298, 0.7891, 0.9299], ["O", 0.7161, 0.3672, 0.6035], ["O", 0.4245, 0.8494, 0.8306], ["O", 0.0914, 0.0771, 0.6386], ["N", 0.4012, 0.1644, 0.953], ["Ti", 0.4895, 0.7943, 0.9766], ["O", 0.7954, 0.0932, 0.9651], ["N", 0.5688, 0.939, 0.0486], ["Ga", 0.1132, 0.2234, 0.7006], ["O", 0.7937, 0.8801, 0.8529], ["O", 0.3751, 0.5378, 0.2219], ["Ga", 0.3446, 0.3882, 0.6288], ["O", 0.2152, 0.8978, 0.1797], ["O", 0.2062, 0.7212, 0.3086], ["O", 0.9516, 0.1532, 0.449], ["Ti", 0.1227, 0.8803, 0.3266], ["O", 0.211, 0.9673, 0.8749], ["Ti", 0.226, 0.464, 0.202], ["Ti", 0.7298, 0.9062, 0.6958], ["N", 0.8988, 0.2501, 0.1854], ["O", 0.9128, 0.8264, 0.6112], ["N", 0.344, 0.0492, 0.6805]]}, "run_times": ["r²SCAN and HSE06 on the channel's crystal in our DFT code (4 atoms): 11 s on 16 vCPUs (Intel Xeon).", "melt, quench and vibrations of the glass with PET-MAD, 6 runs (119 atoms): 2,695 to 4,196 s each on 4 vCPUs (AMD EPYC).", "r²SCAN relaxation of the glass in our DFT code, 6 runs (119 atoms): 353 to 992 s each on 16 vCPUs (Intel Xeon).", "levels of the glass in our DFT code, once with HSE06 and twice with dielectric-dependent PBE0, 6 runs (119 atoms): 657 to 933 s each on 16 vCPUs (Intel Xeon).", "melt and quench of the insulator on the channel with PET-MAD, 10 runs (300 atoms): 1,339 to 2,531 s each on 16 vCPUs (AMD EPYC).", "r²SCAN relaxation of the stack in our DFT code, 10 runs (390 atoms): 458 to 1,403 s each on 16 vCPUs (Intel Xeon)."]}